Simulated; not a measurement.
{"title": "SiH₃CH₃(g) → SiH₂CH₃* + H*, at two neighbouring rebonded atoms at a step's foot (bare Ge and bare Ge) on otherwise H-covered Si(001)-2×1 with rebonded SB steps", "sort": "dissociative adsorption", "process": "epitaxy on Si from the vapour, or its doping, pretreatment or contamination", "equation": "SiH₃CH₃(g) → SiH₂CH₃* + H*", "surface": "H-covered Si(001)-2×1 with rebonded SB steps: a strip of the top layer, three dimers long, that repeats every eight surface spacings. The steps cross its dimer rows, and the lower terrace's first atoms are bonded to their edges. Each dangling bond bears H, except at the reacting site. The site is two neighbouring rebonded atoms at a step's foot (Ge and Ge), which are bare. What it costs to uncover a site isn't counted. In the equation, * marks a group on the surface.", "molecules": ["methylsilane"], "series": [{"series": "dissociative adsorption, as the face changes (reaction: SiH₃CH₃(g) → SiH₂CH₃* + H*; crystal: Si; cover of the other sites: H; site's atoms: Ge and Ge)", "what_changes": "the face", "here": "(001)-2×1 with rebonded SB steps, at two neighbouring rebonded atoms at a step's foot (bare Ge and bare Ge)"}, {"series": "dissociative adsorption, as the site's atoms change (reaction: SiH₃CH₃(g) → SiH₂CH₃* + H*; crystal: Si; face: (001)-2×1 with rebonded SB steps; cover of the other sites: H; site: two neighbouring rebonded atoms at a step's foot)", "what_changes": "the site's atoms", "here": "at two neighbouring rebonded atoms at a step's foot (bare Ge and bare Ge)"}, {"series": "dissociative adsorption, as the reaction changes (crystal: Si; face: (001)-2×1 with rebonded SB steps; cover of the other sites: H; at two neighbouring rebonded atoms at a step's foot (bare Ge and bare Ge))", "what_changes": "the reaction", "here": "SiH₃CH₃(g) → SiH₂CH₃* + H*"}], "method": {"slab": "The slab has 7 atomic layers, and was built at the bulk's r²SCAN+rVV10 lattice constants. Its lowest two layers are held, as is the underside's ending of H. The top's reconstruction and cover were chosen, and weren't tested against others. For this record DFT relaxed all but the 128 held atoms of the slab's 294 (Ge₂Si₂₀₂H₉₀), in a periodic cell of 15.37 by 30.75 Å at 90° (4.73 nm²) that is 27.5 Å high.", "dft": "Plane-wave PAW DFT in our DFT code, with a cutoff of 510 eV (around which the plane waves fade out), the single k-point (0.25, 0.25), Gaussian smearing of 0.02 eV and a dipole correction. Each gas is one molecule in a box, at the same cutoff. Structures were converged on r²SCAN+rVV10's own forces, to 0.03 eV/Å unless a doubt says otherwise, by our optimiser, in which a learned potential only chooses the next point. Each energy is then a single point with a search for lower electronic states, magnetic ones included. The values in HSE06-D3(BJ), rev-vdW-DF2 and RPBE are such single points on r²SCAN+rVV10's structures, and not those methods' own minima or saddles. RPBE has no dispersion term, so can put a state that dispersion binds, as it does a large adsorbed molecule, far too high.", "search": "Paths were searched with the potential PET-MAD (PET-MAD-S 1.6, learned from r²SCAN without spin), with D3(BJ) added. From 2 choices of reacting atoms it relaxed 112 poses with the bonds half made, tried to climb from 21 of them to saddles, and drove the bonds from 10 other starts, and found 10 paths, repeats included. DFT puts this surface lowest with opposed spins on its two bare atoms, but the potential knows no spin and searched on the closed shell's structure, so a radical's route could have been missed. 3 of the lowest paths were then tried in DFT. The record gives one that runs downhill from the gas if there is one, and otherwise the lowest, preferring those without side reactions. Each saddle has a negative curvature in DFT, and was followed down on both sides. A lower path, or another reaction altogether, may exist. Any barrier between the gas and the path's start wasn't searched for in DFT.", "zero_point_terms": "They are harmonic, from the vibrations of 15 atoms at and around the reacting bonds, with all the others held. Each is for r²SCAN+rVV10's own states, and needn't suit a method whose value is between others."}, "known_errors": ["This sort of step missed our check against measurements. Against 3 measured activation energies of hydrides' and HCl's sticking on Si(001) and Ge(001), with zero-point terms added and the lowest of our mechanisms for each, r²SCAN+rVV10 was off by 0.33 eV on average (98% of their mean size), and too low in each. On the same structures the error was 0.26 eV (77%) in HSE06-D3(BJ), 0.21 eV (62%) in rev-vdW-DF2, 0.19 eV (57%) in RPBE. An apparent activation energy of sticking is only a rough measure of the saddle's energy from the gas.", "In 94 random steps of this kind, a second search with two to four times the tries found a path more than 0.1 eV lower, or one with no barrier, in 6, where barriers averaged 1.0 eV. Six slower ones hadn't ended, and neither search can find a mechanism that wasn't among its routes.", "On our structures, mostly of non-metals, VASP's single points repeated 133 of r²SCAN+rVV10's barriers to 0.008 eV on average (1% of their mean size), and 159 reaction energies to 0.012 eV (1%). A finer k-mesh moved such values by under 0.01 eV on average (under 1%), and by 0.17 eV at most.", "Energies are electronic ones, extrapolated to no smearing, with no zero-point, thermal or entropy terms and no spin–orbit coupling. They hold for this slab and coverage, and the slab's size wasn't varied for this case."], "reacting_bonds": {"site_and_mechanism": "SiH₂CH₃ goes to a surface Ge atom and H to the other", "bonds_to_form": ["Si295–Ge23", "H300–Ge24"], "bonds_to_break": ["Si295–H300"]}, "outcome": "One saddle was found on the path.", "values": [{"quantity": "barrier", "definition": "The energy of the saddle less that of the path's start.", "eV": {"r²SCAN+rVV10": 0.2, "HSE06-D3(BJ)": 0.25, "rev-vdW-DF2": 0.25, "RPBE": 0.18}, "agreement": "The slab's 3 methods with dispersion span 0.05 eV, or 25% of r²SCAN+rVV10's value.", "zero_point_term_to_add_eV": {"r²SCAN+rVV10": -0.04}}, {"quantity": "saddle's energy from the gas", "definition": "The energy of the saddle less that of the reactants apart. It's negative where the saddle lies below the gas's level.", "eV": {"r²SCAN+rVV10": -0.25, "HSE06-D3(BJ)": -0.35, "rev-vdW-DF2": -0.36, "RPBE": 0.2}, "agreement": "The slab's 3 methods with dispersion agree on the sign, and span 0.11 eV, or 44% of r²SCAN+rVV10's value. RPBE, without dispersion, has the opposite sign to r²SCAN+rVV10.", "zero_point_term_to_add_eV": {"r²SCAN+rVV10": -0.03}}, {"quantity": "reverse barrier", "definition": "The energy of the saddle less that of the path's end.", "eV": {"r²SCAN+rVV10": 1.78, "HSE06-D3(BJ)": 1.84, "rev-vdW-DF2": 1.53, "RPBE": 1.6}, "agreement": "The slab's 3 methods with dispersion span 0.31 eV, or 17% of r²SCAN+rVV10's value.", "zero_point_term_to_add_eV": {"r²SCAN+rVV10": -0.06}}, {"quantity": "adsorption energy", "definition": "The energy of the path's start less that of the reactants apart. It's negative where the gas binds, before it reacts. Only places near the reacting sites were searched.", "eV": {"r²SCAN+rVV10": -0.45, "HSE06-D3(BJ)": -0.6, "rev-vdW-DF2": -0.61, "RPBE": 0.02}, "agreement": "The slab's 3 methods with dispersion agree on the sign, and span 0.16 eV, or 36% of r²SCAN+rVV10's value.", "zero_point_term_to_add_eV": {"r²SCAN+rVV10": 0.01}}, {"quantity": "reaction energy", "definition": "The energy of the path's end less that of the reactants apart. It's negative where the step releases energy. The product is the minimum in which this path ends, and may not be the lowest.", "eV": {"r²SCAN+rVV10": -2.03, "HSE06-D3(BJ)": -2.19, "rev-vdW-DF2": -1.88, "RPBE": -1.39}, "agreement": "The slab's 3 methods with dispersion agree on the sign, and span 0.31 eV, or 15% of r²SCAN+rVV10's value. RPBE, without dispersion, has the same sign as r²SCAN+rVV10.", "zero_point_term_to_add_eV": {"r²SCAN+rVV10": 0.03}}], "rate_constants": {"about": "log₁₀ of rates in s⁻¹ over one saddle at one site, by harmonic transition-state theory. Each takes its method's energies, and r²SCAN+rVV10's quantum vibrations of the atoms that the zero-point terms cover, with those under 50 cm⁻¹ raised to that. The spread is that of the methods with dispersion. It isn't the whole error, since tunnelling, other paths, anharmonic motion and the other atoms' entropy are left out. None is given where a barrier is too low for the theory, or from a molecule that the method binds by under 3kT. They haven't been checked against measurements, and aren't rates of growth or etching.", "tables": [{"of": "From the gas over the saddle. It's for a free site and an ideal gas at 1 Torr, and holds while adsorbed molecules mostly desorb again. None is given where they would mostly fill the site.", "rates": [{"celsius": 400, "log10_per_second": {"r²SCAN+rVV10": 3.6, "HSE06-D3(BJ)": 4.4, "rev-vdW-DF2": 4.4, "RPBE": 0.2}, "spread_in_decades": 0.8}, {"celsius": 600, "log10_per_second": {"r²SCAN+rVV10": 3.3, "HSE06-D3(BJ)": 3.9, "rev-vdW-DF2": 3.9, "RPBE": 0.7}, "spread_in_decades": 0.6}, {"celsius": 800, "log10_per_second": {"r²SCAN+rVV10": 3.2, "HSE06-D3(BJ)": 3.7, "rev-vdW-DF2": 3.7, "RPBE": 1.1}, "spread_in_decades": 0.5}, {"celsius": 1000, "log10_per_second": {"r²SCAN+rVV10": 3.1, "HSE06-D3(BJ)": 3.5, "rev-vdW-DF2": 3.5, "RPBE": 1.3}, "spread_in_decades": 0.4}]}, {"of": "From the path's start over the saddle. The molecule can desorb instead, so this doesn't rank gases by how readily they react.", "rates": [{"celsius": 400, "log10_per_second": {"r²SCAN+rVV10": 11.0, "HSE06-D3(BJ)": 10.6, "rev-vdW-DF2": 10.6, "RPBE": null}, "spread_in_decades": 0.4}, {"celsius": 600, "log10_per_second": {"r²SCAN+rVV10": 11.3, "HSE06-D3(BJ)": 11.0, "rev-vdW-DF2": 11.0, "RPBE": null}, "spread_in_decades": 0.3}, {"celsius": 800, "log10_per_second": {"r²SCAN+rVV10": 11.4, "HSE06-D3(BJ)": 11.2, "rev-vdW-DF2": 11.2, "RPBE": null}, "spread_in_decades": 0.2}, {"celsius": 1000, "log10_per_second": {"r²SCAN+rVV10": 11.6, "HSE06-D3(BJ)": 11.4, "rev-vdW-DF2": 11.4, "RPBE": null}, "spread_in_decades": 0.2}]}, {"of": "Backwards from the path's end over the saddle.", "rates": [{"celsius": 400, "log10_per_second": {"r²SCAN+rVV10": -0.1, "HSE06-D3(BJ)": -0.5, "rev-vdW-DF2": 1.8, "RPBE": 1.3}, "spread_in_decades": 2.3}, {"celsius": 600, "log10_per_second": {"r²SCAN+rVV10": 2.9, "HSE06-D3(BJ)": 2.6, "rev-vdW-DF2": 4.4, "RPBE": 4.0}, "spread_in_decades": 1.8}, {"celsius": 800, "log10_per_second": {"r²SCAN+rVV10": 4.8, "HSE06-D3(BJ)": 4.5, "rev-vdW-DF2": 6.0, "RPBE": 5.7}, "spread_in_decades": 1.5}, {"celsius": 1000, "log10_per_second": {"r²SCAN+rVV10": 6.1, "HSE06-D3(BJ)": 5.9, "rev-vdW-DF2": 7.1, "RPBE": 6.9}, "spread_in_decades": 1.2}]}]}, "notes": ["HSE06-D3(BJ)'s values are less sure, since the program warned of the path's start and the saddle (dispersion reference change)."], "states": {"about": "All of these are r²SCAN+rVV10's, unless a key names another method. An atom's number is its place in the cell, and a bonded neighbour is any atom within about 1.3 times the sum of the covalent radii, which at a saddle can be a mere contact. Energies count from the surface before the step, with any arriving gas far away. An imaginary wavenumber is from DFT's curvature along a direction that the optimiser's model gave, so its size is a lower limit. Stiff vibrations are the harmonic ones above 1300 cm⁻¹, of the atoms around the reacting bonds alone. Bader's charges are left out where their basins were doubtful, and on a slab with covalent bonds between like atoms, where their signs can mislead. Löwdin's are on another scale, and are too positive by the electrons that their orbitals miss, as their mean shows. Atoms' moments are Hirshfeld's. A slab's gap and edges are those of the whole thin slab at its k-points, surface states and underside included, so they aren't the material's own. Those points omit Γ, so they can overstate even the slab's gap, and serve only to compare states. Where a molecule has no bound empty level, its LUMO is a state of its box. The dipole is the whole cell's, and is positive where its positive end is on top.", "in_order": [{"state": "the surface before the step", "is": "a minimum", "bonded_neighbours_Å": {"Ge23": "Si55 2.43, Si54 2.44, Si27 2.58", "Ge24": "Si55 2.43, Si56 2.44, Si28 2.58"}, "loewdin_charges_e": {"Ge23": -0.03, "Ge24": -0.03, "mean of all atoms": 0.04}, "moments_muB": {"cell": 0.0, "Ge23": 0.52, "Ge24": -0.52}, "gap_eV": {"r²SCAN+rVV10": 1.04, "HSE06-D3(BJ)": 1.38}, "band_edges_from_the_vacuum_eV": {"r²SCAN+rVV10": {"highest_filled": -5.06, "lowest_empty": -4.02}, "HSE06-D3(BJ)": {"highest_filled": -5.23, "lowest_empty": -3.85}}, "dipole_e_Å": 0.46}, {"state": "the arriving gas", "is": "a molecule of SiCH₆", "lengths_Å": {"Si295–H300": 1.48}, "stiff_vibrations_per_cm": [1457, 1458, 2216, 2217, 2221, 3039, 3117, 3118], "bonded_neighbours_Å": {"Si295": "H302 1.48, H301 1.48, H300 1.48, C296 1.87", "H300": "Si295 1.48"}, "loewdin_charges_e": {"Si295": 0.74, "H300": -0.1, "mean of all atoms": 0.04}, "homo_lumo_gap_eV": {"r²SCAN+rVV10": 8.06, "HSE06-D3(BJ)": 8.33}}, {"state": "the path's start", "is": "a minimum", "energy_eV": -0.45, "lengths_Å": {"Si295–Ge23": 4.67, "H300–Ge24": 1.9, "Si295–H300": 1.55}, "stiff_vibrations_per_cm": [1432, 1432, 1830, 2231, 2242, 3028, 3106, 3122], "bonded_neighbours_Å": {"Ge23": "Si55 2.49, Si54 2.51, Si27 2.68", "Ge24": "H300 1.90, Si55 2.41, Si56 2.42, Si28 2.56", "Si295": "H302 1.48, H301 1.48, H300 1.55, C296 1.85", "H300": "Si295 1.55, Ge24 1.90"}, "loewdin_charges_e": {"Ge23": -0.22, "Ge24": 0.15, "Si295": 0.83, "H300": -0.09, "mean of all atoms": 0.04}, "gap_eV": {"r²SCAN+rVV10": 1.12, "HSE06-D3(BJ)": 1.49}, "dipole_e_Å": 0.77}, {"state": "the saddle", "is": "a saddle", "energy_eV": -0.25, "lengths_Å": {"Si295–Ge23": 3.01, "H300–Ge24": 1.87, "Si295–H300": 1.64}, "angles_deg": {"H300–Si295–Ge23": 69, "Si295–H300–Ge24": 168}, "imaginary_wavenumber_per_cm": 98, "stiff_vibrations_per_cm": [1433, 1443, 1463, 2140, 2208, 3018, 3090, 3118], "bonded_neighbours_Å": {"Ge23": "Si55 2.43, Si54 2.51, Si27 2.61", "Ge24": "H300 1.87, Si55 2.40, Si56 2.46, Si28 2.55", "Si295": "H301 1.48, H302 1.50, H300 1.64, C296 1.87", "H300": "Si295 1.64, Ge24 1.87"}, "loewdin_charges_e": {"Ge23": -0.14, "Ge24": 0.1, "Si295": 0.72, "H300": -0.09, "mean of all atoms": 0.04}, "gap_eV": {"r²SCAN+rVV10": 1.28, "HSE06-D3(BJ)": 1.59}, "dipole_e_Å": 0.53}, {"state": "the path's end", "is": "a minimum", "energy_eV": -2.03, "lengths_Å": {"Si295–Ge23": 2.37, "H300–Ge24": 1.54, "Si295–H300": 3.76}, "stiff_vibrations_per_cm": [1449, 1450, 2049, 2185, 2192, 3019, 3101, 3110], "bonded_neighbours_Å": {"Ge23": "Si295 2.37, Si55 2.43, Si54 2.44, Si27 2.55", "Ge24": "H300 1.54, Si55 2.42, Si56 2.43, Si28 2.55", "Si295": "H301 1.49, H302 1.49, C296 1.87, Ge23 2.37", "H300": "Ge24 1.54"}, "loewdin_charges_e": {"Ge23": -0.09, "Ge24": 0.04, "Si295": 0.64, "H300": -0.02, "mean of all atoms": 0.04}, "gap_eV": {"r²SCAN+rVV10": 1.43, "HSE06-D3(BJ)": 1.86}, "dipole_e_Å": 0.57}]}, "structures": {"about": "Positions in Å of the reacting groups and the atoms that hold them, with the vacuum along +z. The slab is periodic in its plane, so two bonded atoms may be printed a cell apart. The minima and saddles are r²SCAN+rVV10's.", "the path's start": "Ge23 7.68 10.49 14.18; Ge24 11.46 10.69 13.45; Si27 7.75 13.11 13.64; Si28 11.46 13.25 13.55; Si54 5.83 9.88 12.60; Si55 9.41 9.81 12.53; Si56 13.52 9.85 12.51; Si295 11.63 8.79 16.00; C296 10.00 7.92 16.10; H297 10.11 6.99 16.65; H298 9.25 8.54 16.59; H299 9.62 7.67 15.10; H300 11.43 10.14 15.26; H301 12.17 9.22 17.31; H302 12.66 8.06 15.22", "the saddle": "Ge23 7.81 10.57 13.97; Ge24 11.41 10.68 13.60; Si27 7.76 13.15 13.59; Si28 11.45 13.23 13.54; Si54 5.81 9.87 12.62; Si55 9.51 9.83 12.41; Si56 13.49 9.84 12.60; Si295 9.47 9.77 16.35; C296 8.92 8.01 16.04; H297 9.13 7.38 16.91; H298 7.85 7.96 15.82; H299 9.46 7.59 15.19; H300 10.40 10.36 15.14; H301 8.52 10.64 17.08; H302 10.67 9.72 17.23", "the path's end": "Ge23 7.70 10.63 13.81; Ge24 11.51 10.62 13.77; Si27 7.75 13.17 13.56; Si28 11.47 13.16 13.58; Si54 5.74 9.87 12.56; Si55 9.60 9.84 12.52; Si56 13.48 9.87 12.55; Si295 7.85 10.06 16.11; C296 8.12 8.23 16.38; H297 8.24 8.00 17.44; H298 7.27 7.65 16.00; H299 9.02 7.88 15.86; H300 11.51 10.10 15.22; H301 6.61 10.52 16.79; H302 8.99 10.85 16.64"}, "run_times": ["relaxations with the learned potential PET-MAD and D3(BJ) (294 atoms): 78 s on 8 vCPUs (AMD EPYC).", "r²SCAN+rVV10 relaxation in our DFT code, with the learned potential PET-MAD choosing the steps, 2 runs (294 atoms): 285 to 682 s each on 16 vCPUs (AMD EPYC, Intel Xeon).", "a run of our DFT code that needed more memory, 4 runs (294 to 302 atoms): 159 to 692 s each on 16 vCPUs (AMD EPYC, Intel Xeon).", "r²SCAN+rVV10 single point in our DFT code, with a search for lower electronic states, 10 runs (294 to 302 atoms): 326 to 694 s each on 32 vCPUs (AMD EPYC, Intel Xeon).", "search for the step's paths with the learned potential PET-MAD and D3(BJ) (302 atoms): 8,148 s on 16 vCPUs (AMD EPYC).", "r²SCAN+rVV10 relaxation in our DFT code, with the learned potential PET-MAD choosing the steps, 5 runs (294 to 302 atoms): 213 to 1,984 s each on 32 vCPUs (AMD EPYC).", "r²SCAN+rVV10 relaxation of a molecule in our DFT code, with the learned potential PET-MAD choosing the steps (8 atoms): 19 s on 8 vCPUs (AMD EPYC).", "r²SCAN+rVV10 single point of a molecule in our DFT code, with a search for lower electronic states (8 atoms): 18 s on 8 vCPUs (AMD EPYC).", "r²SCAN+rVV10 search for saddles and their ends in our DFT code, with the learned potential PET-MAD choosing the steps (302 atoms): 3,138 s on 32 vCPUs (AMD EPYC).", "rev-vdW-DF2 single point of a molecule in our DFT code, with a search for lower electronic states (8 atoms): 14 s on 8 vCPUs (AMD EPYC).", "RPBE single point of a molecule in our DFT code, with a search for lower electronic states (8 atoms): 9 s on 8 vCPUs (AMD EPYC).", "HSE06-D3(BJ) single point of a molecule in our DFT code, with a search for lower electronic states (8 atoms): 14 s on 8 vCPUs (AMD EPYC).", "rev-vdW-DF2 single point in our DFT code, with a search for lower electronic states (294 atoms): 320 s on 32 vCPUs (AMD EPYC).", "RPBE single point in our DFT code, with a search for lower electronic states (294 atoms): 316 s on 32 vCPUs (AMD EPYC).", "HSE06-D3(BJ) single point in our DFT code, with a search for lower electronic states (294 atoms): 49 s on one H200.", "rev-vdW-DF2 single points on 3 structures in our DFT code, with a search for lower electronic states (302 atoms): 1,147 s on 32 vCPUs (Intel Xeon).", "RPBE single points on 3 structures in our DFT code, with a search for lower electronic states (302 atoms): 510 s on 32 vCPUs (AMD EPYC).", "HSE06-D3(BJ) single points on 3 structures in our DFT code, with a search for lower electronic states (302 atoms): 173 s on one H200.", "r²SCAN+rVV10 force constants by finite differences in our DFT code, 3 runs (302 atoms): 4,711 to 5,677 s each on 16 vCPUs (AMD EPYC).", "r²SCAN+rVV10 force constants by finite differences in our DFT code (8 atoms): 98 s on 8 vCPUs (AMD EPYC).", "r²SCAN+rVV10 force constants by finite differences in our DFT code (294 atoms): 4,472 s on 32 vCPUs (AMD EPYC)."]}